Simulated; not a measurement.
{"formula": "Y3Pt4Ga7", "space_group": "C2/m", "property": "relaxed structure and formation energy", "method": {"name": "r²SCAN", "program": "our DFT code", "known_error": "On alloys and other crystals with few anions or none in our tests, it missed measured formation enthalpies by 0.05 eV per atom and volumes by 1.5% on average. Its competing phases and elements may have used any of our builds. Put on one zero, their energies agreed within 0.13 meV per atom in nine of ten, but about one magnetic run in fifty ended in another state."}, "notes": ["A learned potential took the relaxation's first steps, and DFT finished it. No distortion of lower symmetry was looked for, except any that an order of spins or orbitals brings, so the crystal may be unstable against one.", "The values with spin–orbit coupling rest on a further run, with no atom moved. All the others leave it out. In our tests on six compounds, our DFT code and VASP differed by 0.01 eV per atom on average in the coupling's effect on the formation energy.", "The hull is built from a list of measured and predicted phases of these elements, in the same method. Most of those were relaxed by a learned potential and then loosely by DFT, which in a few left the potential's cell as it was.", "In our tests the cohesive energies of 22 transition metals missed by 0.4 eV per atom on average, and a compound carries its elements' errors in proportion.", "The states at the Fermi level are averaged over about 0.1 eV.", "A label such as Y1 counts that element's sites, in the structure's order.", "The formation energy is relative to hcp Y (ferromagnetic in r²SCAN, unlike the real metal; the moments lower that metal by about 40 meV per Y atom), fcc Pt and α-Ga.", "Our list of phases has no other structure of this formula, so none was compared."], "values": {"formation_energy_eV_per_atom": -0.965, "energy_above_hull_meV_per_atom": 22, "cohesive_energy_eV_per_atom": 4.89, "band_gap_eV": 0.0, "states_at_fermi_level_per_eV_per_atom": 0.43, "unenhanced_sommerfeld_coefficient_mJ_per_K2_per_mol_of_atoms": 1.02, "density_g_per_cm3": 10.01, "volume_Å3_per_atom": 18.2, "magnetic_order": "none", "formation_energy_with_spin_orbit_eV_per_atom": -0.954, "band_gap_with_spin_orbit_eV": 0.0, "states_at_fermi_level_with_spin_orbit_per_eV_per_atom": 0.44, "dimensions_of_bonding": 3, "is_polar": false, "nearest_neighbours_Å": {"Pt–Ga": 2.52, "Y–Pt": 2.99, "Y–Ga": 3.0}, "neighbours": {"Y1": "6 Pt (2 at 2.99 and 4 at 3.16 Å) and 10 Ga (2 at 3.25, 4 at 3.40 and 4 at 3.43 Å)", "Y2": "10 Ga at 3.00 to 3.29 Å and 6 Pt at 3.09 to 3.58 Å", "Pt1": "6 Ga (2 at 2.55, 3 at 2.64 and 1 at 2.66 Å) and 4 Y (1 at 2.99, 2 at 3.09 and 1 at 3.48 Å)", "Pt2": "5 Ga at 2.52 to 2.61 Å and 4 Y (2 at 3.11 and 2 at 3.16 Å)", "Ga1": "2 Pt at 2.66 Å, 6 Ga (2 at 2.88 and 4 at 2.91 Å) and 4 Y at 3.25 Å [cuboctahedron]", "Ga2": "3 Pt (2 at 2.53 and 1 at 2.61 Å), 3 Ga (1 at 2.88 and 2 at 2.91 Å) and 4 Y (2 at 3.08, 1 at 3.24 and 1 at 3.25 Å)", "Ga3": "4 Pt (1 at 2.54, 2 at 2.55 and 1 at 2.64 Å), 1 Ga at 2.67 Å and 5 Y (2 at 3.00, 1 at 3.29 and 2 at 3.40 Å)", "Ga4": "3 Pt (1 at 2.52 and 2 at 2.64 Å), 5 Ga (1 at 2.67 and 4 at 2.91 Å) and 4 Y (1 at 3.12, 1 at 3.22 and 2 at 3.43 Å)"}, "shortest_distances_of_other_pairs_Å": {"Pt–Pt": 3.91, "Y–Y": 3.95}, "lowest_mixture_of_other_formulas": [{"formula": "YPtGa2", "space_group": "Cmcm", "share_of_atoms": 0.536, "formation_energy_eV_per_atom": -1.015, "structure_is_by_analogy": true}, {"formula": "YPt2Ga4", "space_group": "Pnma", "share_of_atoms": 0.312, "formation_energy_eV_per_atom": -0.869, "structure_is_from": "Alexandria"}, {"formula": "Y4Pt7Ga6", "space_group": "Im-3m", "share_of_atoms": 0.152, "formation_energy_eV_per_atom": -1.127, "structure_is_from": "our own calculations"}], "energy_above_that_mixture_meV_per_atom": 22}, "structure": {"cell": {"a": 15.791, "b": 4.242, "c": 9.361, "beta": 125.67}, "sites": [["Y", "2a", 0, 0, 0], ["Y", "4i", 0.3077, 0, 0.3032], ["Pt", "4i", 0.1231, 0, 0.8497], ["Pt", "4i", 0.3429, 0, 0.7172], ["Ga", "2c", 0, 0, 0.5], ["Ga", "4i", 0.154, 0, 0.427], ["Ga", "4i", 0.3208, 0, 0.9654], ["Ga", "4i", 0.4994, 0, 0.2874]], "relaxed_in": "r²SCAN", "before_relaxation": {"source": "a calculated one from the Alexandria database", "space_group": "C2/m", "cell": {"a": 15.898, "b": 4.296, "c": 9.367, "beta": 125.36}, "sites": [["Y", "2a", 0, 0, 0], ["Y", "4i", 0.3078, 0, 0.3029], ["Pt", "4i", 0.1233, 0, 0.8503], ["Pt", "4i", 0.3433, 0, 0.7177], ["Ga", "2c", 0, 0, 0.5], ["Ga", "4i", 0.155, 0, 0.4282], ["Ga", "4i", 0.3203, 0, 0.9651], ["Ga", "4i", 0.4994, 0, 0.2891]]}}, "notes_on_the_results": {"notes": ["The relaxed crystal is itself among the listed phases, one from Alexandria.", "No lower state came from starting with parallel or opposed spins."]}, "run_times": {"relaxation_and_ground_state": ["The learned potential PET-MAD, first guess at the structure, which DFT may not use (14 atoms): 11 s on 4 vCPUs (AMD EPYC).", "Our DFT code, r²SCAN single point, 5 runs (14 atoms): from 15 s (144 k-points, light settings) to 22 s (40 k-points, spin-polarised) on 4 vCPUs (AMD EPYC), summing to 90 s.", "Our DFT code, r²SCAN single point, 10 runs: from 10 s (14 atoms, 135 k-points, spin-polarised, light settings) to 36 s (28 atoms, 72 k-points, spin-polarised, light settings) on 16 vCPUs (AMD EPYC), summing to 3.3 min.", "Our DFT code, r²SCAN relaxation, 2 runs (14 atoms): 21 s (144 k-points, 7 steps) and 32 s (400 k-points, 5 steps) on 16 vCPUs (AMD EPYC).", "Our DFT code, r²SCAN single point with band energies (14 atoms, 189 k-points, bands at 270 k-points): 24 s on 16 vCPUs (AMD EPYC).", "Our DFT code, r²SCAN single point with density of states (14 atoms, 81 k-points, 648-point k-mesh for the density of states): 16 s on 16 vCPUs (AMD EPYC).", "Our DFT code, r²SCAN+SOC single point with density of states (14 atoms, 81 k-points, 648-point k-mesh for the density of states): 48 s on 16 vCPUs (AMD EPYC).", "Together these used 98 vCPU-minutes."]}}